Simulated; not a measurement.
{"formula": "SrP2O6", "space_group": "P2_1/c", "property": "band gap", "method": {"name": "HSE06, without phonons or spin–orbit coupling, but for the values that name the coupling", "program": "dft"}, "notes": ["HSE06's band edges were sought on its k-mesh, at points where the ground state's bands lie at or near their edges, and where its own levels pointed to a narrower gap. So a place that symmetry doesn't fix is usually taken from those bands, and is only rough.", "Coordinates of k are in the reciprocal axes of the conventional cell."], "structure": {"cell": {"a": 7.207, "b": 7.958, "c": 17.441, "beta": 90.61}, "sites": [["Sr", "4e", 0.017, 0.159, 0.3259], ["Sr", "4e", 0.482, 0.6155, 0.1035], ["P", "4e", 0.1381, 0.1965, 0.54], ["P", "4e", 0.2287, 0.0154, 0.1427], ["P", "4e", 0.2584, 0.711, 0.9101], ["P", "4e", 0.3715, 0.5139, 0.3065], ["O", "4e", 0.0685, 0.0573, 0.1921], ["O", "4e", 0.077, 0.7437, 0.9587], ["O", "4e", 0.1759, 0.0546, 0.5939], ["O", "4e", 0.1894, 0.1782, 0.4579], ["O", "4e", 0.229, 0.5928, 0.8444], ["O", "4e", 0.2367, 0.1348, 0.0693], ["O", "4e", 0.2406, 0.6611, 0.6141], ["O", "4e", 0.2938, 0.6017, 0.3819], ["O", "4e", 0.3025, 0.5933, 0.2346], ["O", "4e", 0.3407, 0.1698, 0.818], ["O", "4e", 0.4119, 0.6613, 0.9638], ["O", "4e", 0.4129, 0.0638, 0.189]], "relaxed_in": "r²SCAN", "starting_structure": "a measured one from the Crystallography Open Database"}, "values": {"band_gap_eV": 7.52, "gap_type": "indirect, but nearly direct", "valence_top_at": "near k = (0, 0.3, 0)", "conduction_bottom_at": "Γ", "least_direct_gap_eV": 7.54, "least_direct_gap_at": "Γ", "band_gap_with_spin_orbit_eV": 7.52}, "measured": ["Measured on Sr(PO3)2 (amorphous): optical gap 6.8 eV (VUV transmission edge).", "Measured on Sr(PO3)2 (amorphous): optical gap 6.8 eV (metaphosphate glass, thin sample, edge at 180 nm, VUV transmission edge)."], "ground_state": {"method": "r²SCAN", "program": "dft", "energy_above_hull_meV_per_atom": 0, "band_gap_eV": 6.35, "magnetic_order": "none"}, "notes_on_the_results": {"notes": ["At their nearest, the two edges' k-points lie 0.24 Å⁻¹ apart.", "Spin–orbit coupling doesn't change the gap in r²SCAN on this structure, and so is taken not to change HSE06's."], "on_the_method": {"known_error": "In our tests on 19 crystals other than halides to which it gave over 6 eV, HSE06 missed the measured gap, mostly an edge of absorption, by 0.65 eV on average, and was usually too narrow."}}, "run_times": {"this_property": ["HSE06 single point with band energies (72 atoms, 9 k-points, bands at 8 k-points): 2.0 min on 32 vCPUs (AMD EPYC).", "r²SCAN+SOC single point with band energies (72 atoms, 12 k-points, with a search for the band edges over many further k-points): 92 s on 16 vCPUs (AMD EPYC).", "Together these used 90 vCPU-minutes.", "Of these, the runs added for a study of the band edges with spin–orbit coupling (methods run: r²SCAN+SOC) used 25 vCPU-minutes.", "A calculation may also rest on runs that weren't added for it."]}}